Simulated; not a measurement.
{"formula": "HfFe3Ge2", "space_group": "P6_3/mmc", "property": "optical response and colour of a metal", "method": {"name": "r²SCAN", "program": "dft", "known_error": "In our tests on 21 metals, its reflectance near 633 nm missed the measured one by 4 percentage points in the median, but by 19 to 28 in copper, TiN and AuAl₂, and in an earlier test by 38 in VN."}, "notes": ["The spectrum is that of independent particles, without local fields or spin–orbit coupling. The free electrons' damping isn't calculated, but taken as 0.1 eV. The transitions between bands are smeared by 0.1 eV, and their lifetimes, which would smooth peaks and dips, are left out.", "A reflectance is a flat surface's at normal incidence, and the colour is that of its mirror reflection in daylight. They and ε are means over polarisations. The film is free-standing and has that mean ε, and the sunlight is AM1.5G. The sphere is far smaller than the wavelength, and a value for a range is a mean over photon energy.", "These are the figures of the magnetic order that is given, and can change much with that order. The plasma energy and colour can be far off if the moments are false.", "The lowest plasmon is taken as the first energy at which ε₁ rises through zero with an ε₂ under 2, or under 5 if that zero is sharp. The strongest peak of energy loss can lie far higher. Over 8 eV ε₁ often grazes zero, so the plasmon can be many eV wide, and another zero could have counted. Its energy hasn't been tested against measurement.", "The remaining notes are on the crystal's structure and ground state.", "r²SCAN puts the magnetic metals Cr, Fe and Co too low in energy beside many of their compounds, so one that has been made can seem unstable, most of all where that element is among its competing phases.", "r²SCAN can give a metal moments that are too large, or that the real one lacks, and can choose the wrong order."], "values": {"unscreened_plasma_energy_of_free_electrons_eV": 3.39, "least_unscreened_plasma_energy_over_polarisations_eV": 2.81, "polarisation_of_plasmon_and_onset": "across c", "lowest_plasmon_eV": 18.47, "interband_onset_eV": null, "reflectance_percent": {"450 nm": 47, "550 nm": 52, "633 nm": 58, "650 nm": 59}, "permittivity_at_633_nm": {"ε1": -3.7, "ε2": 22}, "interband_ε2": {"0.5 eV": 88, "0.75 eV": 46, "1 eV": 31, "1.25 eV": 26, "1.5 eV": 29, "2 eV": 21, "3 eV": 12, "5 eV": 11}, "plasmonic_quality_−ε1/ε2_at_633_nm": 0.17, "colour_CIELAB": {"L*": 78, "a*": 2, "b*": 6, "C*": 6}, "sunlight_absorbed_by_an_opaque_piece_percent": 42, "daylight_through_a_10_nm_film_percent": 26, "width_of_hyperbolic_range_eV": 0.0, "absorption_of_a_small_sphere_in_water_um2_per_um3": {"400 to 700 nm": 17, "700 to 1350 nm": 5.0}, "mean_interband_ε2_from_800_to_2500_nm": 39}, "structure": {"cell": {"a": 3.996, "c": 12.437}, "sites": [["Hf", "2b", 0, 0, 0.25], ["Fe", "2a", 0, 0, 0], ["Fe", "4f", "1/3", "2/3", 0.0764], ["Ge", "4f", "1/3", "2/3", 0.6226]], "relaxed_in": "r²SCAN", "starting_structure": "a calculated one from the Alexandria database"}, "ground_state": {"method": "r²SCAN", "program": "dft", "energy_above_hull_meV_per_atom": 72, "magnetic_order": "antiferromagnetic"}, "notes_on_the_results": {"notes": ["The free electrons' plasma energy is 3.39 eV (3.6 across c and 2.8 along c). The plasmon is given for light polarised across c, where the crystal conducts best. That polarisation's ε₁ first rises through zero at 1.14 eV, but with an ε₂ of 22 that is too damped to count as a plasmon. The lowest zero that is sharp, or has little loss, is the plasmon at 18.47 eV.", "For light polarised across c, the ε₂ of the transitions between bands is already over 1 at 0.3 eV, the lowest energy that is looked at, so no onset is given. A clear window, in which it stays under 1 just above the plasmon, is looked for only where the plasmon lies under 5 eV.", "At 633 nm, depending on the polarisation, it reflects 57% across c and 60% along c, a contrast of 3 points.", "The absorption of a small sphere of it in water has no strong, clear peak between 0.5 and 5 eV, but rises to 44 μm² per μm³ by 5 eV. The sphere's plasmon needs ε₁ near −3.5 and a small ε₂.", "From 1.14 eV to 1.67 eV, ε₁ is negative for one polarisation and positive for another, and that is the widest of several such stretches. But to count as hyperbolic it has to be larger in size than ε₂ in both, and no such range is 0.05 eV wide. Within that stretch it comes nearest at 1.51 eV, where ε is 6.8 + 30i across c and −6.1 + 27i along c."]}, "run_times": {"this_property": ["r²SCAN single point with independent-particle optics (12 atoms, 588 k-points, 198 bands, k·p interpolation between the k-points, spin-polarised): 99 s on 16 vCPUs (Intel Xeon)."]}}